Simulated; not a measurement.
{"formula": "In2RhS4", "space_group": "Imma", "property": "lattice thermal conductivity", "of": {"temperature_K": 300}, "method": {"name": "the phonons' Boltzmann equation with three-phonon, four-phonon and isotope scattering but none by electrons, and wave-like tunnelling between branches, on forces from r²SCAN", "program": "The DFT code, phono3py 4.13 and FourPhonon 1.3, with our own scripts for the force constants", "known_error": "In our test on six metals, against the lattice's part in published calculations that have the electrons' scattering, three came within 15% and three were about 2 to 4 times too high, and four carbides and nitrides that we checked for their high values were 4 to 9 times too high."}, "notes": ["The crystal is taken as perfectly ordered, and any mixing of its elements on one kind of site, as in a solid solution, would usually lower the conductivity, and greatly if their masses differ widely.", "The conductivity is a mean over directions, for the perfect lattice as it is at 0 K, whether or not that survives to this temperature.", "The force constants were fitted to the forces in 100 randomly displaced supercells, without the long-range forces of Born charges, which need a gap.", "In r²SCAN the crystal has no gap, or one of under 0.1 eV. Heat that electrons carry, which is most of a good metal's, is left out, and so is their scattering of phonons. In our test, InAs, InSb and black phosphorus, whose calculated gaps are under 0.1 eV, came within 13% of their measured conductivities. Cu, TiC and θ-TaN came within 15% of the lattice's part in published calculations that have that scattering, but W was 4 times as high. Al was about 2 to 3.5 times as high as published even without it. TiN, HfN, TaC and NbC, which were checked for their high values, were 4 to 9 times as high as published lattice parts.", "The strongest bonds set the cubic forces' share, which says little of a loosely held atom.", "The carriers' medians are weighted by the heat that each mode carries, and that of the free path needn't be the product of the other two. These medians follow whichever modes still carry the heat, so more scattering can raise them.", "Branches are counted from the lowest at each wavevector.", "The phonons' mesh has 630 wavevectors, and a listed mode's share of the heat is that of all its equivalent wavevectors together. The modes nearest Γ also stand for the longer waves that the mesh misses, so their shares, and those of the lowest frequencies, depend on the mesh.", "Tunnelling between branches is in the conductivity, and is left out of the shares of the heat and of the medians.", "An element's sites are numbered in the order in which the structure lists them.", "The heat capacity and the diffusivity too are the vibrations' alone.", "The supercells' electrons are smeared by 0.2 eV, which weakens any anomaly that comes from the Fermi surface.", "Wavevectors q are in the reciprocal axes of the conventional cell."], "caution": "Some of these results are doubtful; see the notes after them.", "structure": {"cell": {"a": 7.461, "b": 7.73, "c": 10.341}, "sites": [["In", "4a", 0, 0, 0], ["In", "4e", 0, 0.25, 0.638], ["Rh", "4c", 0.25, 0.25, 0.25], ["S", "8h", 0, 0.0483, 0.2485], ["S", "8i", 0.2376, 0.25, 0.0184]], "relaxed_in": "r²SCAN", "starting_structure": "a calculated one from the Alexandria database"}, "values": {"conductivity_W_per_m_K": 3.6, "conductivity_by_axis_W_per_m_K": {"a": 3.5, "b": 4.0, "c": 3.4}, "isotopically_pure_conductivity_W_per_m_K": 3.7, "conductivity_in_100_nm_grains_W_per_m_K": 2.2, "conductivity_by_axis_within_one_100_nm_grain_W_per_m_K": {"a": 2.3, "b": 2.4, "c": 1.9}, "frequency_below_which_heat_is_carried_in_100_nm_grains_cm-1": {"50%": 54, "90%": 151}, "percent_of_heat_by_the_lowest_three_branches_in_100_nm_grains": 55, "lattice_thermal_diffusivity_mm2_per_s": 2.0, "isochoric_heat_capacity_MJ_per_m3_K": 1.78, "heat_carriers": {"median_free_path_nm": 58, "median_speed_km_per_s": 2.1, "median_lifetime_ps": 22, "percent_of_heat_capacity_that_carries_half_the_heat": 0.55}, "frequency_below_which_heat_is_carried_cm-1": {"50%": 36, "90%": 125}, "percent_of_heat_by_frequency_cm-1": {"0 to 20": 21, "20 to 40": 33, "40 to 60": 18, "60 to 80": 6, "80 to 100": 6, "100 to 120": 6, "120 to 140": 3, "140 to 160": 3, "over 160": 5}, "percent_of_heat_by_branch": {"1": 17, "2": 30, "3": 24, "4": 1, "5": 3, "6": 2, "7 to 42": 22}, "modes_that_carry_the_most_heat": [{"branch": 2, "at": "q = (0, 1/7, 0)", "equivalent_wavevectors": 2, "frequency_cm-1": 17, "speed_km_per_s": 2.7, "lifetime_ps": 230, "percent_of_heat": 4.3}, {"branch": 3, "at": "q = (1/9, 0, 0)", "equivalent_wavevectors": 2, "frequency_cm-1": 24, "speed_km_per_s": 4.7, "lifetime_ps": 92, "percent_of_heat": 3.8}, {"branch": 2, "at": "q = (0, 0, 1/5)", "equivalent_wavevectors": 2, "frequency_cm-1": 18, "speed_km_per_s": 2.6, "lifetime_ps": 190, "percent_of_heat": 3.6}, {"branch": 3, "at": "q = (0, 0, 1/5)", "equivalent_wavevectors": 2, "frequency_cm-1": 27, "speed_km_per_s": 4.0, "lifetime_ps": 75, "percent_of_heat": 3.3}, {"branch": 3, "at": "q = (0, 1/7, 1/5)", "equivalent_wavevectors": 4, "frequency_cm-1": 44, "speed_km_per_s": 4.7, "lifetime_ps": 32, "percent_of_heat": 3.0}, {"branch": 2, "at": "q = (1/9, 0, 1/5)", "equivalent_wavevectors": 4, "frequency_cm-1": 19, "speed_km_per_s": 2.4, "lifetime_ps": 110, "percent_of_heat": 2.8}, {"branch": 3, "at": "q = (0, 1/7, 0)", "equivalent_wavevectors": 2, "frequency_cm-1": 30, "speed_km_per_s": 4.7, "lifetime_ps": 46, "percent_of_heat": 2.5}, {"branch": 3, "at": "q = (1/9, 1/7, 0)", "equivalent_wavevectors": 4, "frequency_cm-1": 35, "speed_km_per_s": 4.3, "lifetime_ps": 31, "percent_of_heat": 2.3}], "heat_capacity_weighted_anharmonic_linewidth_percent_of_frequency": 1.8, "cubic_forces_at_classical_thermal_displacements_percent_of_harmonic": 19, "four_phonon_percent_of_heat_carrying_phonons_scattering": 5, "tunnelling_percent_of_conductivity": 5}, "ground_state": {"method": "r²SCAN", "program": "dft", "energy_above_hull_meV_per_atom": 45, "magnetic_order": "none"}, "notes_on_the_results": {"notes": ["Its phonons live so long that scattering by electrons, which is left out, may well dominate. So the conductivity may be several times too high, and fall too fast with temperature.", "The conductivity would be 5% higher without four-phonon scattering, and unchanged in the relaxation-time approximation.", "Our own correction for the longest sound waves, which phono3py's mesh samples poorly, gives 15% of the conductivity.", "The grains' walls are taken to scatter every phonon. The conductivity in grains includes 0.18 W/(m K) of tunnelling, which was calculated again with the walls' scattering added to the modes' widths. The values by axis within one grain include tunnelling.", "Tunnelling isn't calculated again for the mean values without four-phonon scattering and with one isotope of each element, but is held at 0.18 W/(m K).", "By the fitted force constants, the lowest optical mode at Γ is 64 cm⁻¹, moving the atoms mostly along a, with 84% of its kinetic energy on In (84% on In1) and 11% on S; and the lowest mode of the waves that double the cell, at q = (0, 1/2, 1/2), is 30 cm⁻¹, with 44% of its kinetic energy on In (25% on In2 and 19% on In1), 28% on S (20% on S1) and 28% on Rh. Under 40 cm⁻¹ the fit can be off by tens of cm⁻¹, and can hide a weak instability. A mode can be low because its atoms are heavy, so these shares needn't show which atom is held most loosely. But a separate calculation by frozen waves gave 14 cm⁻¹ for the lowest mode of the waves that double the cell. So at least one of the two calculations is off there, and the conductivity may be too.", "In its harmonic spectrum, by frozen waves, a mode at Γ or on the zone's boundary is too soft, beside the calculation's noise, to be sure of its frequency or that it's real."]}, "run_times": {"this_property": ["Drawing of randomly displaced supercells: 2 s on 4 vCPUs (AMD EPYC).", "r²SCAN single point, 104 runs: from 15 s (56 atoms, 16 k-points) to 70 s (70 atoms, 36 k-points) on 16 vCPUs, summing to 53 min.", "phono3py and FourPhonon, phonon Boltzmann transport with three-phonon scattering and randomly sampled four-phonon processes, after a fit of force constants to given forces (14 atoms, 630 three-phonon q-points): 4.2 min on 16 vCPUs (AMD EPYC).", "Together these used 15 vCPU-hours."]}}